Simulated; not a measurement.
{"formula": "Al2Se2S", "space_group": "I4_1md", "property": "phonon spectrum", "method": {"name": "harmonic phonons by finite displacements in r²SCAN+rVV10", "program": "The DFT code for the forces and phonopy 4.13 for the interpolation, with our own scripts for the force constants and sums", "known_error": "In our tests of r²SCAN on insulators without moments, the highest optical frequency at Γ, without any longitudinal shift, was typically 1.3% from the measured one (91 crystals) and the entropy at 298 K 1.2% (62), with nine in ten within about 6 and 4%, but one soft polar mode was 30% too low."}, "notes": ["The force constants are from frozen waves at 4 distinct wavevectors, on a superlattice that is at least 13 Å across.", "The LO–TO splitting is from Born charges and ε∞ found by perturbation theory with r²SCAN.", "The optical frequencies at Γ are without the shift of the longitudinal modes.", "The sums over the modes are given whether or not the crystal survives to each temperature, and leave out anharmonicity and thermal expansion.", "An instability between the calculated wavevectors could be missed, as could a weak one to a uniform strain.", "The Debye temperature is that of a Debye spectrum with the same mean frequency, and can lie far from the usual one, which rests on the sound waves.", "The dispersion's lines are in the reciprocal axes of the conventional cell, and run from Γ up to the wave that doubles the primitive cell. A point with * is interpolated, which is least sure for the lowest branches, and can make a real mode imaginary. At ζ = 0 the longitudinal modes have their shift for that direction.", "Wavevectors q are in the reciprocal axes of the conventional cell.", "The remaining notes are on the crystal's structure and ground state.", "The gap in r²SCAN+rVV10 is typically 20 to 30% too narrow, by our tests."], "values": {"has_imaginary_modes": false, "highest_frequency_cm-1": 518, "optical_frequencies_at_gamma_cm-1": [65, 76, 76, 91, 91, 106, 106, 114, 119, 166, 197, 231, 245, 245, 245, 269, 275, 301, 301, 320, 370, 370, 402, 468, 477, 477, 506], "highest_longitudinal_frequency_at_gamma_cm-1": 515, "frequencies_at_zone_boundary_cm-1": {"q = (1/2, 0, 1/2)": [24, 48, 51, 76, 81, 85, 91, 109, 116, 117, 124, 138, 167, 182, 221, 230, 241, 256, 269, 274, 307, 311, 345, 365, 370, 382, 472, 476, 485, 518], "q = (0, 0, 1)": [36, 36, 68, 68, 93, 93, 93, 93, 102, 102, 131, 131, 197, 197, 226, 226, 238, 238, 270, 270, 311, 311, 348, 348, 387, 387, 475, 475, 486, 486], "q = (1/2, 1/2, 0)": [40, 40, 69, 69, 93, 93, 108, 108, 127, 127, 134, 134, 159, 159, 222, 222, 250, 250, 272, 272, 310, 310, 351, 351, 375, 375, 473, 473, 505, 505]}, "dispersion_cm-1": {"(ζ, 0, 0)": {"ζ = 0": [0, 0, 0, 65, 76, 77, 91, 93, 106, 106, 114, 119, 166, 197, 231, 245, 245, 248, 269, 275, 301, 320, 332, 370, 370, 402, 468, 477, 506, 511], "ζ = 1/2*": [33, 46, 53, 76, 81, 90, 99, 104, 105, 111, 128, 140, 167, 181, 221, 230, 241, 256, 269, 274, 308, 317, 339, 365, 369, 381, 472, 476, 489, 516], "ζ = 1": [36, 36, 68, 68, 93, 93, 93, 93, 102, 102, 131, 131, 197, 197, 226, 226, 238, 238, 270, 270, 311, 311, 348, 348, 387, 387, 475, 475, 486, 486]}, "(ζ, ζ, 0)": {"ζ = 0": [0, 0, 0, 65, 76, 77, 91, 93, 106, 106, 114, 119, 166, 197, 231, 245, 245, 248, 269, 275, 301, 320, 332, 370, 370, 402, 468, 477, 506, 511], "ζ = 1/4*": [28, 50, 50, 72, 79, 86, 90, 105, 107, 116, 124, 128, 161, 184, 224, 231, 250, 252, 270, 275, 304, 317, 335, 368, 369, 386, 469, 489, 490, 513], "ζ = 1/2": [40, 40, 69, 69, 93, 93, 108, 108, 127, 127, 134, 134, 159, 159, 222, 222, 250, 250, 272, 272, 310, 310, 351, 351, 375, 375, 473, 473, 505, 505]}, "(0, 0, ζ)": {"ζ = 0": [0, 0, 0, 65, 76, 76, 91, 91, 106, 106, 114, 119, 170, 197, 231, 245, 245, 245, 269, 275, 301, 301, 370, 370, 370, 402, 468, 477, 477, 515], "ζ = 1/2*": [30, 30, 57, 71, 71, 79, 90, 90, 108, 116, 120, 120, 180, 199, 230, 237, 242, 242, 269, 273, 305, 305, 360, 360, 374, 398, 472, 476, 476, 505], "ζ = 1": [36, 36, 68, 68, 93, 93, 93, 93, 102, 102, 131, 131, 197, 197, 226, 226, 238, 238, 270, 270, 311, 311, 348, 348, 387, 387, 475, 475, 486, 486]}}, "density_of_states": {"bin_width_cm-1": 40, "percent_of_modes": [3, 12, 18, 8, 6, 7, 13, 7, 5, 9, 0, 6, 7]}, "mean_frequency_cm-1": 231, "mean_frequency_by_element_cm-1": {"Al": 316, "Se": 155, "S": 215}, "debye_temperature_of_the_mean_frequency_K": 444, "widest_gap_cm-1": 66, "branch_groups": [{"branches": 12, "range_cm-1": [0, 140], "kinetic_energy_percent": {"Se": 60, "S": 23, "Al": 16}}, {"branches": 2, "range_cm-1": [155, 200], "kinetic_energy_percent": {"Se": 69, "Al": 18, "S": 13}}, {"branches": 4, "range_cm-1": [220, 257], "kinetic_energy_percent": {"Se": 46, "S": 40, "Al": 15}}, {"branches": 2, "range_cm-1": [269, 276], "kinetic_energy_percent": {"Al": 80, "Se": 20}}, {"branches": 2, "range_cm-1": [301, 320], "kinetic_energy_percent": {"Al": 75, "Se": 24}}, {"branches": 4, "range_cm-1": [332, 402], "kinetic_energy_percent": {"Al": 83, "Se": 15}}, {"branches": 4, "range_cm-1": [468, 518], "kinetic_energy_percent": {"Al": 67, "S": 31}}], "zero_point_energy_meV_per_atom": 43.0, "vibrational_free_energy_meV_per_atom": {"50 K": 42, "100 K": 39, "200 K": 22, "298 K": -4, "600 K": -126, "1000 K": -344}, "vibrational_entropy_J_per_K_mol_atoms": {"50 K": 3.9, "100 K": 10.4, "200 K": 21.5, "298 K": 29.8, "600 K": 46.0, "1000 K": 58.5}, "isochoric_heat_capacity_J_per_K_mol_atoms": {"50 K": 6.5, "100 K": 12.6, "200 K": 19.3, "298 K": 21.9, "600 K": 24.1, "1000 K": 24.6}, "isochoric_specific_heat_at_298_K_J_per_g_K": 0.449, "mean_on_site_force_constant_N_per_m": {"Al": 186, "Se": 150, "S": 135}, "rms_displacement_along_one_axis_at_298_K_Å": {"Al": 0.116, "Se": 0.115, "S": 0.165}, "rms_displacement_along_one_axis_at_0_K_Å": {"Al": 0.054, "Se": 0.045, "S": 0.067}, "rms_displacement_by_axis_at_298_K_Å": {"Al": {"c": 0.116, "perpendicular to c": 0.116}, "Se": {"c": 0.114, "perpendicular to c": 0.115}, "S": {"c": 0.128, "perpendicular to c": 0.18}}}, "structure": {"cell": {"a": 6.949, "c": 11.098}, "sites": [["Al", "8b", 0, 0.234, 0], ["Se", "8b", 0, 0.244, 0.2166], ["S", "4a", 0, 0, 0.6409]], "relaxed_in": "r²SCAN+rVV10", "starting_structure": "a calculated one from the Open Quantum Materials Database"}, "ground_state": {"method": "r²SCAN+rVV10", "program": "dft", "energy_above_hull_meV_per_atom": 64, "magnetic_order": "none"}, "notes_on_the_results": {"notes": ["The zone's boundary is listed only where a wave doubles the cell. The softest mode there has 62% of its kinetic energy on Se, 20% on S and 18% on Al, and moves the atoms mostly perpendicular to c. S moves furthest."]}, "run_times": {"this_property": ["r²SCAN+rVV10 single point, 11 runs (10 atoms, 4×4×4 k-mesh): 16 to 23 s each on 4 vCPUs (AMD EPYC), summing to 4.0 min.", "r²SCAN+rVV10 single point, 31 runs (20 atoms, 32 k-points): 9 to 25 s each on 16 vCPUs, summing to 6.6 min.", "r²SCAN DFPT permittivity and Born charges with their ground state (10 atoms, 32 k-points, 216-point k-mesh for the density and further k-points of its own for the field's response): 67 s on 4 vCPUs (AMD EPYC).", "phonopy, phonon spectrum and thermal properties from given force constants (10 atoms): 3 s on 4 vCPUs (AMD EPYC).", "phonopy, phonon density of states from given force constants (10 atoms): 2 s on 4 vCPUs (AMD EPYC).", "phonopy, phonon dispersion from given force constants (10 atoms): 1 s on 4 vCPUs (AMD EPYC).", "Together these used 2.1 vCPU-hours."]}}